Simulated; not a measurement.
{"formula": "La2O2(O2)", "space_group": "C2/m", "property": "refractive index and optical absorption", "method": {"name": "r²SCAN by independent particles, moved to HSE06's gap, without excitons, local fields, phonons or spin–orbit coupling", "program": "dft", "known_error": "In our tests on 54 crystals with direct gaps over 1.2 eV, it missed the refractive index measured below the gap by 3% on average, while Abbe numbers were about a quarter too high, and absorption near the edge was often only half the measured."}, "notes": ["r²SCAN misplaces the f levels of La, so the transitions from or to them are unreliable.", "Coordinates of k are in the reciprocal axes of the conventional cell.", "The remaining notes are on the crystal's structure and ground state.", "The gap in r²SCAN is typically 20 to 30% too narrow, by our tests."], "caution": "The crystal's structure or ground state is in some doubt; see the notes after the results.", "structure": {"cell": {"a": 6.339, "b": 4.373, "c": 6.587, "beta": 93.94}, "sites": [["La", "4i", 0.1978, 0, 0.7335], ["O", "4g", 0, 0.3312, 0], ["O", "4i", 0.1787, 0, 0.3673]], "relaxed_in": "r²SCAN", "starting_structure": "a calculated one from the Alexandria database"}, "values": {"refractive_index_at_long_wavelengths": 1.97, "electronic_permittivity": 3.88, "refractive_index_at_589_nm": 2.0, "refractive_index_at_589_nm_by_polarisation": {"at 40° from c": 1.95, "at 44° from a": 2.01, "along b": 2.05}, "birefringence_at_long_wavelengths": 0.097, "birefringence_at_589_nm": 0.099, "abbe_number": 41, "onset_of_direct_absorption_at_1_per_μm_eV": 4.71, "onset_above_band_gap_eV": 0.19, "onset_of_direct_absorption_at_10_per_μm_eV": 6.17, "direct_absorption_at_589_nm_per_μm": 0, "efficiency_of_an_ideal_solar_cell_0.5_μm_thick_by_direct_absorption_percent": 0.0}, "ground_state": {"method": "r²SCAN", "program": "dft", "energy_above_hull_meV_per_atom": 37, "magnetic_order": "none"}, "notes_on_the_results": {"notes": ["Every transition is moved up by 1.31 eV, which makes the least direct gap 4.64 eV, as in HSE06. The band gap in HSE06 is 4.52 eV, and without phonons nothing is absorbed between the two.", "The transition across r²SCAN's least direct gap, at a point near k = (0, 0.53, 0), is weak: its Kane energy 2|p|²/m is 0.23 eV, as a mean over polarisations. The first transition at that point whose mean Kane energy is 1 eV or more lies 2.21 eV higher.", "Some polarisation reaches 1 per μm at 4.65 eV, and at 5.60 eV all of them do, a spread of 0.95 eV. The first polarisation lies at 4° from c and the last along b, 90° apart.", "Up to 12 eV, the mean ε₂, smoothed, has peaks of 5.4 at 7.3 eV and 7.3 at 10.9 eV.", "The onsets share the error of HSE06's gap. In our tests on crystals other than halides to which it gave 4 to 6 eV, HSE06 missed 14 measured band gaps by 0.4 eV on average, nearly always too narrow, and 28 edges of absorption by as much, either way.", "The remaining notes are on the crystal's structure and ground state.", "The crystal lies 37 meV per atom above another structure of this formula, one built by analogy with a form of NdO₂, in space group C2/m too but with its atoms arranged differently."]}, "run_times": {"this_property": ["HSE06 single point with band energies (6 atoms, 63 k-points, bands at 7 k-points): 11 s on 16 vCPUs (AMD EPYC).", "r²SCAN single point with independent-particle optics, 2 runs (6 atoms, 200 k-points): 9 s (1 k-point for the optics, 35 empty bands) and 1.8 min (44 empty bands) on 4 vCPUs (AMD EPYC).", "Together these used 11 vCPU-minutes."]}}